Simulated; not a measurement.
{"step": "SiC* → C* + Si*", "face": "γ-TiAl(110)", "about": "Part of a survey of atoms and small clusters of C, B, Si and P, some with N or O, which a precursor or co-reactant might leave in the thermal atomic layer deposition of TiAl on itself. The slab was cut from the crystal at rev-vdW-DF2's lattice (a = 2.808, c = 4.064 Å), and is 8.4 Å thick, with its lowest 57% of atoms held and Al outermost. Its indices are those of the usual four-atom cell, whose a is √2 times that one. In rev-vdW-DF2 it had the lowest surface energy, by only 1 to 3%, of 8 endings of 5 low-index faces that aren't polar, each in its smallest cell, at chemical potentials midway between those of the film's equilibria with its two neighbouring solids. In rev-vdW-DF2's tests of this slab with Cl, CO and an adatom, a finer k-mesh than the energies' moved an energy of adsorption by up to 0.02 eV (1.3%), a wider cell (where the site was the same) by 0.02 eV (1.4%), and more held layers by 0.09 eV (6.0%), where the percentages are of those energies' mean size. The film is taken to be this form of the crystal, though it may grow in another, or be amorphous. The clean slab has no moment in rev-vdW-DF2, but r²SCAN+rVV10 has a magnetic state that is 5 meV an atom lower, which isn't used.", "method": "Plane-wave PAW DFT in our DFT code. rev-vdW-DF2 made the structures and vibrations, from starts that learned potentials proposed, and r²SCAN+rVV10, optB88-vdW and RPBE are single points on those structures. optB88-vdW is close kin to rev-vdW-DF2, so their agreement shows little, and RPBE has no dispersion, so it binds large fragments too weakly. A star marks what is adsorbed. Each fragment is alone in its cell on a clean face, where a film that grows is crowded and rough. Energies are electronic, with no zero-point energy unless they say so. The slab is Al48Ti36, with its lowest 48 atoms held, in a cell of 1.37 nm² by 22.5 Å, with a dipole correction. Its k-mesh is 2×2 shifted for structures and 3×3 for energies, which are extrapolated from a Gaussian smearing of 0.2 eV. Each energy had a search for lower electronic states. rev-vdW-DF2's also tested for a magnet, and the other methods have spin only where it found one. Wavenumbers are with the slab held still, so by the reduced mass the stretch of a bond to one of its atoms is too low, by up to about half where that atom is much the lighter. Reactants and products are each at their lowest found, and apart, from runs that aren't among those timed here. Atoms count as bonded within 1.22 times the sum of their covalent radii plus 0.1 Å, and hollows of different stacking aren't told apart.", "search": "The learned potential PET-MAD began 18 scans and 40 guesses with the bonds half made, and refined the lowest, which it also tried at 24 other places. Another learned potential climbed from 32 copies of the lowest tops. DFT tried 1 of the lowest paths, and a lower one may exist. Moves between sites and conformers are taken to be faster than the step. One calculator jumped between all these structures, which is the likely cause of any warning on its trajectory's energy.", "known_errors": ["Against 15 barriers of small molecules on Ru, Rh, Ir and NiAl, derived from measurements (three are those of functionals that match molecular beams, one of them RPBE), the mean absolute error was 0.41 eV (46% of the mean size) in rev-vdW-DF2, 0.50 (55%) in r²SCAN+rVV10, 0.35 (39%) in optB88-vdW and 0.16 (18%) in RPBE. On average rev-vdW-DF2 put the 7 from the gas 0.56 eV (77%) too low, the 5 splittings on the surface 0.29 eV (31%) too low and the 3 recombinations 0.28 eV (22%) too high. In rev-vdW-DF2, 29 differences between them of over 0.2 eV (0.87 on average) were 58% off, and 86% had the right sign. So rev-vdW-DF2 missed our pass mark (0.2 eV and 25%, with differences under 50% off and 85% right in sign). RPBE met it. Trends between faces are barely tested. No measured case had a halogen, a precursor or a large ligand, or was on Mo or a silicide.", "No measured case had B, Si, P, a bare cluster or a C–C scission, and the error in an energy of formation grows with each atom.", "A random 162 steps were searched again on PET-MAD alone, about three times as hard and from another seed. In rev-vdW-DF2 its top was over 0.1 eV lower (about 14% of a typical barrier) in 24, and that much higher in 11. Only 10 of the lower ones were converged saddles that lead to the products, and those were at most 0.5 eV lower.", "As a test of the program alone, VASP made r²SCAN+rVV10 single points on the same structures for 1099 steps of smaller fragments without spin. Its barriers differed from our DFT code's by a mean 0.004 eV (0.6% of their mean size), and by at most 0.03."], "outcome": "The top is a saddle that was converged on DFT's forces, with a negative curvature along its mode. DFT relaxations from its two sides gave the structures before and after it. Those could stop at 0.05 eV/Å, so either may be a shelf and no true minimum.", "top_above_the_reactants_eV": {"rev-vdW-DF2": 0.69, "r²SCAN+rVV10": 0.74, "optB88-vdW": 0.66, "RPBE": 0.75, "range": "0.09 eV, 13% of their mean size (0.08 eV without RPBE)"}, "reaction_energy_eV": {"rev-vdW-DF2": 0.55, "r²SCAN+rVV10": 0.52, "optB88-vdW": 0.53, "RPBE": 0.57, "range": "0.05 eV, 9% of their mean size (0.03 eV without RPBE)", "signs": "agree"}, "rates": {"about": "By transition-state theory, at kT/h over the highest in free energy of the top and the two sides, with no tunnelling, diffusion or count of equivalent paths. Where two fragments meet, a constant is per site, and is to be multiplied by both coverages. The adsorbate's atoms vibrate harmonically on a rigid slab, with imaginary modes and those under 50 cm⁻¹ raised to that, which understates the entropy of what is loosely bound.", "°C": [200, 300, 400], "forward": {"rev-vdW-DF2_zero_point_change_to_the_top_eV": -0.02, "rev-vdW-DF2_prefactor_over_the_top_at_300_°C_per_s": "4.6e+12", "log10_rate_constant_per_s": {"rev-vdW-DF2": [5.5, 6.8, 7.7], "r²SCAN+rVV10": [5.0, 6.3, 7.3], "optB88-vdW": [5.8, 7.0, 7.9], "RPBE": [4.9, 6.3, 7.2], "range": [0.9, 0.7, 0.7], "range_without_RPBE": [0.8, 0.7, 0.6]}}, "backward": {"rev-vdW-DF2_zero_point_change_to_the_top_eV": -0.01, "rev-vdW-DF2_prefactor_over_the_top_at_300_°C_per_s": "2.1e+12", "log10_rate_constant_per_s": {"rev-vdW-DF2": [10.9, 11.2, 11.4], "r²SCAN+rVV10": [10.1, 10.5, 10.8], "optB88-vdW": [11.0, 11.2, 11.4], "RPBE": [10.6, 10.9, 11.1], "range": [0.9, 0.7, 0.6], "range_without_RPBE": [0.9, 0.7, 0.6]}}}, "in_rev-vdW-DF2": {"apart": {"SiC*": "C to 2 Al and 2 Ti; Si to 4 Al and 2 Ti", "C*": "C to 2 Al and 2 Ti", "Si*": "Si to 2 Al and 2 Ti"}, "along_the_path": {"before": {"eV_against_the_top_on_the_structures_mesh": -0.7, "parting_C1–Si2_Å": 1.93, "bonded": "C to 2 Al and 2 Ti; Si to 4 Al and 2 Ti"}, "top": {"eV_against_the_top_on_the_structures_mesh": 0.0, "parting_C1–Si2_Å": 2.95, "bonded": "C to 2 Al and 2 Ti; Si to 2 Al and 2 Ti"}, "after": {"eV_against_the_top_on_the_structures_mesh": -0.15, "parting_C1–Si2_Å": 4.07, "bonded": "C to 2 Al and 2 Ti; Si to 4 Al and 1 Ti"}}, "at_the_top": {"bonds_to_the_slab_Å": {"C1–Ti(s)": [1.99, 2.01], "C1–Al(s)": [2.03, 2.03], "Si2–Al(s)": [2.44, 2.44], "Si2–Ti(s)": [2.7, 2.85]}, "bader_charge_e": -3.42, "bader_charges_e": {"C1": -2.14, "Si2": -1.28}, "work_function_eV": {"clean": 4.29, "with_it": 4.41}, "d_band_centre_of_the_bonded_atoms_when_clean_eV": 1.13, "largest_move_of_a_slab_atom_Å": 0.23, "wavenumbers_cm-1": "81i 219 302 413 489 569", "structure_Å": "C1 0.00 0.00 0.02; Si2 0.00 2.75 1.07; Ti(s) 0.00 -1.58 -1.22; Ti(s) 0.00 1.37 -1.42; Al(s) 2.02 -0.10 0.09; Al(s) -2.02 -0.09 0.09; Ti(s) 0.01 4.06 -1.30; Al(s) 2.24 2.72 0.09; Al(s) -2.24 2.73 0.09"}}, "run_times": ["a search for a fragment's poses with the learned potential PET-MAD (86 atoms): 169 s on 16 vCPUs (AMD EPYC).", "a search for a step's saddles with the learned potential PET-MAD (86 atoms): 291 s on 16 vCPUs (AMD EPYC).", "rev-vdW-DF2 search for a saddle and its ends in our DFT code, with the learned potential PET-MAD choosing the steps (86 atoms): 1,704 s on 16 vCPUs (Intel Xeon).", "rev-vdW-DF2 relaxation of a slab in our DFT code (84 atoms): 24 s on 16 vCPUs (AMD EPYC).", "rev-vdW-DF2 single point on a slab in our DFT code, with a search for lower electronic states, 3 runs (84 to 86 atoms): 16 to 291 s each on 16 vCPUs (AMD EPYC).", "r²SCAN+rVV10 single point on a slab in our DFT code, with a search for lower electronic states, 2 runs (84 to 86 atoms): 80 to 196 s each on 16 vCPUs (AMD EPYC).", "optB88-vdW single point on a slab in our DFT code, with a search for lower electronic states, 2 runs (84 to 86 atoms): 35 to 37 s each on 16 vCPUs (AMD EPYC).", "RPBE single point on a slab in our DFT code, with a search for lower electronic states, 2 runs (84 to 86 atoms): 23 to 47 s each on 16 vCPUs (AMD EPYC, Intel Xeon).", "searches for saddles and their ends with a learned potential, and not DFT (86 atoms): 15 s on one shared H100.", "rev-vdW-DF2 force constants of an adsorbate by finite differences in our DFT code (86 atoms): 158 s on 16 vCPUs (AMD EPYC)."]}